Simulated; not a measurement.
{"formula": "Ta4GaAl", "space_group": "P4/mcc", "property": "optical response and colour of a metal", "method": {"name": "r²SCAN", "program": "dft", "known_error": "In our tests on 21 metals, its reflectance near 633 nm missed the measured one by 4 percentage points in the median, but by 19 to 28 in copper, TiN and AuAl₂, and in an earlier test by 38 in VN."}, "notes": ["The spectrum is that of independent particles, without local fields or spin–orbit coupling. The free electrons' damping isn't calculated, but taken as 0.1 eV. The transitions between bands are smeared by 0.1 eV, and their lifetimes, which would smooth peaks and dips, are left out.", "A reflectance is a flat surface's at normal incidence, and the colour is that of its mirror reflection in daylight. They and ε are means over polarisations. The film is free-standing and has that mean ε, and the sunlight is AM1.5G. The sphere is far smaller than the wavelength, and a value for a range is a mean over photon energy.", "The lowest plasmon is taken as the first energy at which ε₁ rises through zero with an ε₂ under 2, or under 5 if that zero is sharp. The strongest peak of energy loss can lie far higher. Over 8 eV ε₁ often grazes zero, so the plasmon can be many eV wide, and another zero could have counted. Its energy hasn't been tested against measurement."], "values": {"unscreened_plasma_energy_of_free_electrons_eV": 3.71, "least_unscreened_plasma_energy_over_polarisations_eV": 3.0, "polarisation_of_plasmon_and_onset": "along c", "lowest_plasmon_eV": 20.0, "interband_onset_eV": null, "reflectance_percent": {"450 nm": 53, "550 nm": 54, "633 nm": 52, "650 nm": 52}, "permittivity_at_633_nm": {"ε1": 7.3, "ε2": 23}, "interband_ε2": {"0.5 eV": 37, "0.75 eV": 30, "1 eV": 25, "1.25 eV": 24, "1.5 eV": 26, "2 eV": 23, "3 eV": 18, "5 eV": 10}, "colour_CIELAB": {"L*": 78, "a*": -1, "b*": 1, "C*": 1}, "sunlight_absorbed_by_an_opaque_piece_percent": 45, "daylight_through_a_10_nm_film_percent": 19, "width_of_hyperbolic_range_eV": 0.0, "absorption_of_a_small_sphere_in_water_um2_per_um3": {"400 to 700 nm": 12, "700 to 1350 nm": 4.6}, "mean_interband_ε2_from_800_to_2500_nm": 28}, "structure": {"cell": {"a": 6.306, "c": 5.104}, "sites": [["Ta", "8m", 0.1552, 0.3417, 0], ["Ga", "2a", 0, 0, 0.25], ["Al", "2c", 0.5, 0.5, 0.25]], "relaxed_in": "r²SCAN", "starting_structure": "a calculated one from the Alexandria database"}, "ground_state": {"method": "r²SCAN", "program": "dft", "energy_above_hull_meV_per_atom": 46, "magnetic_order": "none"}, "notes_on_the_results": {"notes": ["The free electrons' plasma energy is 3.71 eV (3.0 across c and 4.8 along c). The plasmon is given for light polarised along c, where the crystal conducts best. That polarisation's ε₁ first rises through zero at 1.61 eV, but with an ε₂ of 19 that is too damped to count as a plasmon. The lowest zero that is sharp, or has little loss, is the plasmon at 20.00 eV.", "For light polarised along c, the ε₂ of the transitions between bands is already over 1 at 0.3 eV, the lowest energy that is looked at, so no onset is given. A clear window, in which it stays under 1 just above the plasmon, is looked for only where the plasmon lies under 5 eV.", "At 633 nm, depending on the polarisation, it reflects 53% across c and 50% along c, a contrast of 3 points.", "The absorption of a small sphere of it in water has no strong, clear peak between 0.5 and 5 eV, but rises to 44 μm² per μm³ by 5 eV. The sphere's plasmon needs ε₁ near −3.5 and a small ε₂.", "From 0.58 eV to 1.60 eV, ε₁ is negative for one polarisation and positive for another, and that is the widest of several such stretches. But to count as hyperbolic it has to be larger in size than ε₂ in both, and no such range is 0.05 eV wide. Within that stretch it comes nearest at 0.94 eV, where ε is 15 + 27i across c and −14 + 25i along c."]}, "run_times": {"this_property": ["r²SCAN single point with independent-particle optics (12 atoms, 300 k-points, 150-point k-mesh for the optics, 171 bands, k·p interpolation between the k-points): 82 s on 4 vCPUs (AMD EPYC)."]}}